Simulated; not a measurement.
{"formula": "InAl3Te4", "space_group": "P6_3mc", "property": "large polarons", "method": {"name": "r²SCAN+rVV10, by Fröhlich's model and Feynman's solution of it, from the band masses, the Born charges and the vibrations at Γ, with the response to a field in r²SCAN", "program": "dft", "known_error": "In our tests on six simple semiconductors and halides, the electrons' coupling lay within 20% of the value that follows from measurements in five (listed by Devreese, arXiv:cond-mat/0004497) and was half of it in CuCl (whose measured phonon we took from memory), and holes, edges of d or f bands and compounds of Pb, Bi or Po weren't tested."}, "notes": ["Spin–orbit coupling is left out. Where an edge is made of the levels of In or Te, other than s levels, it can change that carrier's mass severalfold, and the other values change with the mass.", "Masses are in electron masses, at the polar phonons' energy from each band edge, and α is the Fröhlich coupling. The model leaves out short-range forces, which can trap a carrier whatever its α.", "The remaining notes are on the crystal's structure and ground state.", "Without spin–orbit coupling, a narrow gap in r²SCAN+rVV10 of a compound of Sb, Te, Hg or Tl can be too wide as well as too narrow."], "caution": "Some of these results are doubtful; see the notes after them.", "structure": {"cell": {"a": 4.131, "c": 34.981}, "sites": [["In", "2a", 0, 0, 0], ["Al", "2a", 0, 0, 0.0758], ["Al", "2b", "1/3", "2/3", 0.2494], ["Al", "2b", "1/3", "2/3", 0.3227], ["Te", "2a", 0, 0, 0.2138], ["Te", "2a", 0, 0, 0.3581], ["Te", "2b", "1/3", "2/3", 0.1113], ["Te", "2b", "1/3", "2/3", 0.9576]], "relaxed_in": "r²SCAN+rVV10", "starting_structure": "a calculated one, made by putting other elements into a structure from the Materials Project or the Crystallography Open Database and relaxing it with the learned potential PET-OMat"}, "values": {"electron_frohlich_coupling": 0.342, "electron_polaron_binding_meV": 10, "electron_polaron_mass_m_e": 0.42, "hole_frohlich_coupling": 0.395, "hole_polaron_binding_meV": 12, "hole_polaron_mass_m_e": 0.4, "mean_longitudinal_polar_phonon_meV": 30}, "ground_state": {"method": "r²SCAN+rVV10", "program": "dft", "energy_above_hull_meV_per_atom": 15, "magnetic_order": "none"}, "notes_on_the_results": {"notes": ["ε∞ is 7.39 and ε₀ is 8.99, and 1/ε∞ − 1/ε₀, as a mean over directions, is 0.0231. The longitudinal polar modes that screen most lie between 19 and 35 meV.", "Electrons, at M: the conductivity mass is 0.39, and α uses ⟨√m⟩² = 0.49. Summed over the polar modes, α is 0.34, and with a mean phonon of 30 meV the length √(ħ/2mω) is 16.1 Å. The polaron is bound by 10.3 meV, and its mass is 0.42. With the band's anisotropy, the coupling adds to the polaron's mass, to first order, as α = 0.46 would in a round band. By direction and band, the masses run from about 0.18 to 1.9 or more, so one mass stands for them only roughly.", "Holes, at Γ: the conductivity mass is 0.37, and α uses ⟨√m⟩² = 0.56. Summed over the polar modes, α is 0.39, and with a mean phonon of 30 meV the length √(ħ/2mω) is 15.1 Å. The polaron is bound by 12.0 meV, and its mass is 0.40. With the band's anisotropy, the coupling adds to the polaron's mass, to first order, as α = 0.56 would in a round band. By direction and band, the masses run from about 0.13 to 1.6 or more, so one mass stands for them only roughly.", "Each band within 0.12 eV of an edge is calculated out to 0.4 Å⁻¹ from it, and interpolated smoothly between the calculated directions. The conductivity mass is from the carriers' mean squared speed in those bands, by Boltzmann's weights. Their kT is set to two fifths of the phonons' energy, so that a parabolic band's current would be carried at that energy.", "For the coupling and the range of masses, a band is taken as a parabola in each direction, which understates α and the polaron's mass where it flattens further out. Where it doesn't reach the phonons' energy, the parabola is fitted where it comes nearest to that, and is rough. In the coupling, a split-off band counts by its Boltzmann factor at 300 K, or is left out if it's over 0.04 eV away and flat in some direction. A polaron's mass is the conductivity mass times the factor that Feynman's whole solution gives for the ellipsoid that best fits its band.", "The lowest vibration at Γ, at 11 cm⁻¹, is too near zero to tell whether the crystal would distort.", "With so narrow a calculated gap, ε∞ and a light band's mass can be far off, and the polarons' values with them."]}, "run_times": {"this_property": ["r²SCAN+rVV10 finite-difference Γ-point phonons with their ground state (16 atoms, 49 k-points): 2.4 min on 16 vCPUs (Intel Xeon).", "r²SCAN DFPT permittivity and Born charges with their ground state (16 atoms, 49 k-points, 162-point k-mesh for the density and further k-points of its own for the field's response): 1.7 min on 16 vCPUs (Intel Xeon).", "r²SCAN+rVV10 single point with band energies, 3 runs (16 atoms, 36 k-points): from 8 s (bands at 14 k-points) to 15 s (bands at 49 k-points) on 16 vCPUs (AMD EPYC), summing to 33 s.", "r²SCAN+rVV10 single point with band energies, 2 runs (16 atoms, 36 k-points): 12 s (bands at 4 k-points) and 18 s (bands at 8 k-points) on 4 vCPUs (Intel Xeon).", "r²SCAN+rVV10 single point with band energies (16 atoms, 36 k-points, bands at 169 k-points): 4.5 min on 4 vCPUs (Intel Xeon).", "Together these used 94 vCPU-minutes."]}}